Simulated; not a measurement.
{"formula": "ScCuAu4", "space_group": "P4/mmm", "property": "Bader charges", "method": {"name": "r²SCAN, with Bader's analysis of the density", "program": "our DFT code", "known_error": "In our tests on over 100 crystals, our DFT code's and VASP's mean charges of an element differed by 0.01 e in the median, and by about 0.3 e at most, in perchlorates, where our DFT code's match a calculation with all the electrons."}, "notes": ["Sites are numbered by element in the order of the structure's list, and are given only where an element's atoms differ by 0.05 e or more.", "A Bader charge is not an oxidation state: in a salt it's usually smaller, and in an alloy it also counts how the atoms share the space.", "Our own script averages the atoms' charges, and gives any maximum of the density on a bond between two like atoms of a non-metal or metalloid to those atoms.", "Electrons between the atoms, as in an electride, count as an atom's unless the density has a maximum there.", "The values leave out spin–orbit coupling."], "structure": {"cell": {"a": 3.436, "c": 8.712}, "sites": [["Sc", "1a", 0, 0, 0], ["Cu", "1d", 0.5, 0.5, 0.5], ["Au", "2g", 0, 0, 0.3446], ["Au", "2h", 0.5, 0.5, 0.1726]], "relaxed_in": "r²SCAN", "starting_structure": "a calculated one from the Open Quantum Materials Database"}, "values": {"mean_charges_e": {"Sc": 1.7, "Cu": 0.41, "Au": -0.53}, "charges_of_unlike_sites_e": {"Au1": -0.32, "Au2": -0.73}, "mean_basin_volumes_Å3": {"Sc": 10.1, "Cu": 11.8, "Au": 20.2}}, "ground_state": {"method": "r²SCAN", "program": "our DFT code", "energy_above_hull_meV_per_atom": 89, "magnetic_order": "none"}, "run_times": {"this_property": ["Our DFT code, r²SCAN single point with Bader charges (6 atoms, 784 k-points): 22 s on 4 vCPUs (Intel Xeon)."]}}